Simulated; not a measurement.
{"formula": "LaRhGeF", "space_group": "P4/nmm", "property": "orbital make-up of the electronic states", "method": {"name": "r²SCAN, with Löwdin's projections of the states", "program": "our DFT code", "known_error": "In our tests on 61 crystals, our DFT code and VASP agreed within 0.05 eV on a centre and 1 point on a share nine times in ten, but another choice of orbitals often changes a share by 10 to 60% of itself, and typically moves a centre by 0.1 eV, or by 0.3 for an early metal's d and 0.7 for a metal's p."}, "notes": ["Our DFT code projects the states on free atoms' orbitals, made orthogonal by Löwdin's method, and our own script averages over energy, so counts and shares are approximate.", "A shell's centre is the mean energy of the middle 80% of its filled states, over all its element's atoms, and its marks are the means around their 10% and 90% points. Its count includes its share of the bonds, so a formally empty shell has one too.", "What a shell has below the lowest energy that is counted, as in the 2s bands of N, O and F, is left out, so its count can be short.", "Energies are from the Fermi level, and states are counted down to −12 eV, or −17 for Ge 4s. A shell may have gaps between its marks, so its centre is a mean and needn't be a level. Weight in a distant band can pull a mark far out, and the centre too.", "Densities of states are of both spins, and are converged to about 5%, except beside narrow peaks and in dips. Those at the Fermi level are averaged over about 0.1 eV, so beside a steep edge they take in its tail.", "The rest of the states lies in shells that aren't named, such as most elements' outer s, or in no orbital, as between the atoms. Most metals' empty p shells aren't projected on, so their neighbours' counts and shares take in part of that weight.", "The d shell of La is wide enough to take in part of the neighbours' states, so its weight in the filled states and at the Fermi level can be too high.", "The f shell of La is empty in the free atom, so its count is mixed in from other states, and its weight in the filled states and at the Fermi level depends much on the projection."], "structure": {"origin_choice": 2, "cell": {"a": 4.126, "c": 8.499}, "sites": [["La", "2c", 0.25, 0.25, 0.3165], ["Rh", "2a", 0.75, 0.25, 0], ["Ge", "2c", 0.25, 0.25, 0.8433], ["F", "2b", 0.75, 0.25, 0.5]], "relaxed_in": "r²SCAN", "starting_structure": "a calculated one from the Alexandria database"}, "values": {"filled_shells": {"La 5d": {"electrons_per_atom": 1.6, "centre_eV": -3.94, "lower_mark_eV": -8.7, "upper_mark_eV": -0.3}, "La 4f": {"electrons_per_atom": 0.2, "centre_eV": -2.88, "lower_mark_eV": -7.8, "upper_mark_eV": -0.1}, "Rh 4d": {"electrons_per_atom": 8.3, "centre_eV": -3.06, "lower_mark_eV": -5.0, "upper_mark_eV": -1.5}, "Ge 4s": {"electrons_per_atom": 1.4, "centre_eV": -9.24, "lower_mark_eV": -10.0, "upper_mark_eV": -5.2}, "Ge 4p": {"electrons_per_atom": 2.8, "centre_eV": -3.21, "lower_mark_eV": -5.0, "upper_mark_eV": -1.0}, "F 2p": {"electrons_per_atom": 5.5, "centre_eV": -7.66, "lower_mark_eV": -8.1, "upper_mark_eV": -7.1}}, "states_at_the_fermi_level_per_eV_per_atom": 0.53, "mean_states_per_eV_per_atom_in_ranges_from_the_fermi_level": {"−1.5 to 0 eV": 0.32, "−0.3 to 0 eV": 0.39, "0 to 0.3 eV": 0.49, "0 to 1.5 eV": 0.51}, "shares_at_the_fermi_level_percent": {"La 5d": 41, "Rh 4d": 21, "Ge 4p": 17, "La 4f": 10, "F 2p": 2, "the rest": 8}, "states_at_the_fermi_level_per_eV_per_atom_of_its_element": {"La 5d": 0.88, "La 4f": 0.22, "Rh 4d": 0.45, "Ge 4s": 0.007, "Ge 4p": 0.37, "F 2p": 0.046}}, "ground_state": {"method": "r²SCAN", "program": "our DFT code", "energy_above_hull_meV_per_atom": 29, "magnetic_order": "none"}, "notes_on_the_results": {"notes": ["Within 1.5 eV of the Fermi level the density of states, per eV and atom and averaged over about 0.1 eV, is highest (1.11) at +0.95 eV. It stays above half of that from +0.68 to +1.08 eV. Within 1.5 eV of the Fermi level it is lowest (0.13) at +1.30 eV."]}, "run_times": {"this_property": ["Our DFT code, r²SCAN single point with density of states (8 atoms, 405 k-points, 2,048-point k-mesh for the density of states): 14 s on 16 vCPUs (AMD EPYC)."]}}